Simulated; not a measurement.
{"formula": "Ca2RhIr3As4", "space_group": "P-4m2", "property": "electric field gradients and quadrupole couplings", "method": {"name": "r²SCAN", "program": "dft", "known_error": "These runs use's own PAW data, which differ from the ground state's."}, "notes": ["The gradients are for atoms at rest. Vzz is the tensor's principal value of largest size. A coupling is the size of eQVzz/h, for the isotope's tabulated quadrupole moment Q (Stone, IAEA, INDC(NDS)-0833, 2021). A site's number counts its element's sites in the structure's order.", "Spin–orbit coupling is left out, which can move the gradients at and beside Ir. In our tests it moved some heavy elements' by next to nothing, and Bi's in Bi₂Se₃ by over half."], "caution": "Some of these results are doubtful; see the notes after them.", "structure": {"cell": {"a": 4.267, "c": 9.901}, "sites": [["Ca", "2g", 0, 0.5, 0.2569], ["Rh", "1a", 0, 0, 0], ["Ir", "1b", 0.5, 0.5, 0], ["Ir", "2g", 0, 0.5, 0.6194], ["As", "1c", 0.5, 0.5, 0.5], ["As", "1d", 0, 0, 0.5], ["As", "2g", 0, 0.5, 0.864]], "relaxed_in": "r²SCAN", "starting_structure": "a calculated one from the Alexandria database"}, "values": {"sites": {"Ca": {"Vzz_1e21_V_per_m2": 0.52, "asymmetry": 0.5, "isotope": "43Ca", "quadrupole_coupling_size_MHz": 0.512, "highest_NQR_line_MHz": 0.107}, "Rh": {"Vzz_1e21_V_per_m2": -3.32, "asymmetry": 0.0}, "Ir1": {"Vzz_1e21_V_per_m2": -3.9, "asymmetry": 0.0, "Vzz_axis": "along c", "isotope": "191Ir", "quadrupole_coupling_size_MHz": 77.0, "highest_NQR_line_MHz": 38.5}, "Ir2": {"Vzz_1e21_V_per_m2": -7.1, "asymmetry": 0.02, "Vzz_axis": "along c (towards a neighbouring As)", "isotope": "191Ir", "quadrupole_coupling_size_MHz": 140, "highest_NQR_line_MHz": 70.1}, "As1": {"Vzz_1e21_V_per_m2": -6.99, "asymmetry": 0.0, "isotope": "75As", "quadrupole_coupling_size_MHz": 52.6, "highest_NQR_line_MHz": 26.3}, "As2": {"Vzz_1e21_V_per_m2": -6.86, "asymmetry": 0.0, "isotope": "75As", "quadrupole_coupling_size_MHz": 51.6, "highest_NQR_line_MHz": 25.8}, "As3": {"Vzz_1e21_V_per_m2": -4.65, "asymmetry": 0.18, "isotope": "75As", "quadrupole_coupling_size_MHz": 34.9, "highest_NQR_line_MHz": 17.6}}}, "ground_state": {"method": "r²SCAN", "program": "dft", "energy_above_hull_meV_per_atom": 56, "magnetic_order": "none"}, "notes_on_the_results": {"notes": ["By Löwdin's projections in the DFT code, Ir1's d orbitals hold 8.13 electrons, and dxy + dx²−y² − (dxz + dyz)/2 − dz² is −0.18, with z along the axis of Vzz; Ir2's d orbitals hold 8.13 electrons, and dxy + dx²−y² − (dxz + dyz)/2 − dz² is −0.16, with z along the axis of Vzz. These counts move charge from anions to cations, so they compare only between sites with like neighbours, and to about 0.03 electron. A positive imbalance makes Vzz more positive, but uneven p orbitals, which aren't counted, often outweigh it.", "The gradient at Ir1 and Ir2 is less sure than the known error says.", "At Ca, Rh, As1, As2 and As3, a coarser mesh of k-points may change the gradient by up to a quarter, or by 0.04 × 10²¹ V/m² where it is small."]}, "run_times": {"this_property": ["r²SCAN single point with electric field gradients (10 atoms, 2,250 k-points): 1.8 min on 4 vCPUs (Intel Xeon).", "r²SCAN single point with electric field gradients on a coarser k-mesh as a check (10 atoms, 1,024 k-points): 2.1 min on 4 vCPUs (Intel Xeon).", "r²SCAN single point (10 atoms, 486 k-points): 47 s on 4 vCPUs (AMD EPYC).", "Together these used 19 vCPU-minutes."]}}